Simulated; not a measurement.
{"formula": "CuGa3As2Se2", "space_group": "P-4m2", "property": "surface energy and band edges", "of": {"face": "(1 1 4)", "termination": "CuGa3As2Se2, with CuGa3As2Se2 at 1.99 Å beneath it as cut"}, "method": {"name": "r²SCAN on a slab, with HSE06 for the band edges that are marked so", "program": "dft", "known_error": "In our tests on ten faces, ionisation energies were on average 0.4 eV off in HSE06 and 0.8 in r²SCAN, and up to 1.1 and 1.7 too low (MgO), and seven faces' affinities 0.3 and 0.4 eV off on average, and up to 0.9 and 1.2; the surface energy is untested."}, "notes": ["The cut breaks 4.5 Ga–As (2.44 to 2.45 Å), 2.2 Cu–Se (2.40 Å) and 2.2 Ga–Se (2.46 Å) bonds per nm², for the two new faces together.", "The slab is bare and stoichiometric. A learned potential (PET-OMat) chose its cut and starting positions, from which r²SCAN relaxed it, with its middle held. A reconstruction may have been missed.", "The remaining notes are on the crystal's structure and ground state.", "r²SCAN puts Cu's and Ag's filled d levels too high, so such a compound's gap is typically 0.6 to 1.1 eV too narrow, and can close."], "structure": {"cell": {"a": 3.976, "c": 11.282}, "sites": [["Cu", "1a", 0, 0, 0], ["Ga", "1d", 0, 0, 0.5], ["Ga", "2f", 0.5, 0.5, 0.2484], ["As", "2g", 0, 0.5, 0.3737], ["Se", "2g", 0, 0.5, 0.8801]], "relaxed_in": "r²SCAN", "starting_structure": "a calculated one, made by putting other elements into a structure from the Materials Project or the Crystallography Open Database and relaxing it with the learned potential PET-OMat", "slab": {"atoms": 72, "thickness_A": 17.9, "surface_cell": {"a": 5.62, "b": 15.93, "gamma": 90.0}}}, "values": {"surface_energy_J_per_m2": 0.56, "ionisation_energy_eV": 4.8, "electron_affinity_eV": 4.51, "ionisation_energy_hse06_eV": 5.28, "electron_affinity_hse06_eV": 4.31, "gap_at_face_eV": 0.3, "tensile_surface_stress_averaged_over_directions_N_per_m": 0.5, "outer_atoms_move_out_from_slab_middle_A": {"Se": {"least": 0.03, "greatest": 0.28}, "Ga": {"least": -0.54, "greatest": -0.42}, "As": 0.25, "Cu": -0.56}}, "ground_state": {"method": "r²SCAN", "program": "dft", "energy_above_hull_meV_per_atom": 9, "magnetic_order": "none"}, "run_times": {"this_property": ["The learned potential PET-OMat, first guess at the structure, which DFT may not use (8 atoms): 17 s on 4 vCPUs (Intel Xeon).", "The learned potential PET-OMat, screening and relaxations of candidate slabs, 2 runs (at most 128 atoms): 28 s (1 face) and 4.5 min (14 faces) on 16 vCPUs (AMD EPYC).", "r²SCAN relaxation in a fixed cell (16 atoms, 16 k-points, cell with vacuum, 4 steps): 43 s on 4 vCPUs (Intel Xeon Platinum 8259CL).", "r²SCAN relaxation in a fixed cell, 3 runs (cell with vacuum): from 23 s (32 atoms, 16 k-points, 5 steps) to 2.4 min (72 atoms, 8 k-points, 5 steps) on 16 vCPUs (AMD EPYC), summing to 3.8 min.", "r²SCAN single point, 5 runs: from 15 s (16 atoms, 9 k-points, cell with vacuum) to 61 s (32 atoms, 25 k-points, cell with vacuum) on 4 vCPUs, summing to 2.6 min.", "r²SCAN single point, 3 runs (cell with vacuum): from 22 s (48 atoms, 6 k-points) to 1.7 min (72 atoms, 10 k-points) on 16 vCPUs (AMD EPYC), summing to 3.0 min.", "r²SCAN single point with band energies, 2 runs (cell with vacuum): 33 s (32 atoms, 25 k-points, bands at 17 k-points) and 3.9 min (72 atoms, 10 k-points, bands at 18 k-points) on 16 vCPUs (AMD EPYC).", "r²SCAN single point with band energies, 2 runs (8 atoms, bands at 1 k-point): 17 s (147 k-points) and 20 s (150 k-points) on 4 vCPUs (Intel Xeon).", "HSE06 single point with band energies, 2 runs (8 atoms, 147 k-points): 34 s (bands at 2 k-points) and 62 s (bands at 5 k-points) on 16 vCPUs (AMD EPYC).", "HSE06 single point, 2 runs: 30 s (8 atoms, 147 k-points) and 98 s (16 atoms, 9 k-points, cell with vacuum) on 16 vCPUs (AMD EPYC).", "HSE06 single point (48 atoms, 6 k-points, cell with vacuum): 27 min on 32 vCPUs (AMD EPYC).", "Together these used 20 vCPU-hours.", "These runs were for 2 cuts of its faces together."]}}